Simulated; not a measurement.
{"formula": "MgSnF4", "space_group": "P-1", "property": "phonon spectrum", "method": {"name": "harmonic phonons by finite displacements in r²SCAN", "program": "The DFT code for the forces and phonopy 4.13 for the interpolation, with our own scripts for the force constants and sums", "known_error": "In our tests of r²SCAN on insulators without moments, the highest optical frequency at Γ, without any longitudinal shift, was typically 1.3% from the measured one (91 crystals) and the entropy at 298 K 1.2% (62), with nine in ten within about 6 and 4%, but one soft polar mode was 30% too low."}, "notes": ["The force constants are from frozen waves at 8 distinct wavevectors, on a superlattice that is at least 9 Å across.", "The LO–TO splitting is from Born charges and ε∞ found by perturbation theory with r²SCAN.", "The optical frequencies at Γ are without the shift of the longitudinal modes.", "The sums over the modes are given whether or not the crystal survives to each temperature, and leave out anharmonicity and thermal expansion.", "An instability between the calculated wavevectors could be missed, as could a weak one to a uniform strain.", "The Debye temperature is that of a Debye spectrum with the same mean frequency, and can lie far from the usual one, which rests on the sound waves.", "The dispersion's lines are in the reciprocal axes of the conventional cell, and run from Γ up to the wave that doubles the primitive cell. A point with * is interpolated, which is least sure for the lowest branches, and can make a real mode imaginary. At ζ = 0 the longitudinal modes have their shift for that direction. On a superlattice under 10 Å across, a low mode with * can be off by half or more, as one was in our test of HfVGe. Here the interpolation may well make the lowest modes too soft.", "Wavevectors q are in the reciprocal axes of the conventional cell.", "The values leave out spin–orbit coupling.", "The remaining notes are on the crystal's structure and ground state.", "The gap of a halide in r²SCAN is typically 25 to 35% too narrow, by our tests."], "caution": "Some of these results are doubtful; see the notes after them.", "values": {"has_imaginary_modes": null, "highest_frequency_cm-1": 559, "optical_frequencies_at_gamma_cm-1": [57, 66, 97, 100, 125, 134, 143, 150, 153, 172, 185, 213, 220, 227, 237, 257, 270, 277, 281, 297, 297, 310, 345, 347, 362, 375, 392, 422, 426, 434, 449, 475, 496], "highest_longitudinal_frequency_at_gamma_cm-1": 559, "frequencies_at_zone_boundary_cm-1": {"q = (1/2, 1/2, 0)": [15, 62, 68, 82, 86, 112, 127, 142, 150, 158, 160, 175, 179, 182, 199, 202, 212, 219, 252, 254, 275, 280, 296, 298, 325, 349, 362, 387, 393, 404, 425, 442, 444, 474, 477, 497], "q = (0, 0, 1/2)": [31, 54, 72, 73, 84, 102, 110, 120, 136, 140, 148, 169, 182, 189, 205, 207, 222, 235, 263, 277, 280, 288, 292, 304, 313, 342, 356, 360, 395, 402, 422, 440, 444, 470, 497, 542], "q = (0, 1/2, 1/2)": [35, 62, 75, 77, 93, 109, 110, 128, 139, 158, 163, 167, 176, 193, 215, 216, 230, 239, 252, 259, 282, 292, 297, 313, 326, 331, 334, 347, 396, 397, 415, 426, 451, 460, 508, 515], "q = (1/2, 1/2, 1/2)": [42, 45, 68, 97, 109, 114, 120, 139, 140, 151, 166, 175, 184, 184, 204, 205, 207, 210, 228, 253, 263, 274, 298, 305, 336, 343, 361, 390, 400, 407, 434, 443, 447, 469, 469, 498], "q = (1/2, 0, 0)": [45, 61, 75, 91, 93, 105, 114, 120, 132, 153, 157, 159, 163, 177, 214, 215, 224, 240, 245, 260, 276, 292, 312, 314, 322, 329, 360, 366, 379, 382, 420, 423, 435, 457, 522, 536], "q = (0, 1/2, 0)": [47, 58, 68, 78, 89, 118, 118, 128, 133, 154, 158, 168, 188, 198, 216, 218, 239, 252, 261, 264, 275, 295, 297, 305, 334, 340, 349, 360, 372, 387, 408, 431, 438, 455, 514, 517], "q = (1/2, 0, 1/2)": [51, 72, 76, 89, 95, 108, 115, 117, 127, 148, 160, 168, 184, 191, 196, 198, 235, 244, 258, 264, 278, 281, 304, 315, 329, 341, 341, 345, 379, 401, 416, 425, 441, 473, 507, 534]}, "dispersion_cm-1": {"(ζ, 0, 0)": {"ζ = 0": [0, 0, 0, 66, 66, 100, 104, 125, 134, 145, 153, 153, 172, 187, 219, 220, 227, 237, 259, 277, 281, 289, 297, 306, 317, 345, 347, 362, 375, 394, 424, 434, 449, 475, 481, 559], "ζ = 1/4*": [22, 44, 61, 74, 83, 100, 117, 122, 125, 145, 154, 156, 180, 185, 204, 219, 221, 241, 259, 266, 277, 290, 299, 313, 321, 331, 359, 369, 377, 393, 417, 420, 447, 465, 502, 550], "ζ = 1/2": [45, 61, 75, 91, 93, 105, 114, 120, 132, 153, 157, 159, 163, 177, 214, 215, 224, 240, 245, 260, 276, 292, 312, 314, 322, 329, 360, 366, 379, 382, 420, 423, 435, 457, 522, 536]}, "(0, ζ, 0)": {"ζ = 0": [0, 0, 0, 66, 95, 100, 119, 125, 134, 143, 153, 158, 172, 186, 213, 220, 227, 238, 261, 277, 281, 284, 297, 305, 338, 347, 347, 362, 390, 397, 423, 434, 436, 475, 476, 529], "ζ = 1/4*": [38, 45, 56, 62, 97, 103, 119, 127, 136, 149, 159, 166, 174, 194, 202, 220, 232, 243, 263, 270, 275, 296, 297, 312, 328, 344, 353, 360, 384, 390, 414, 422, 443, 467, 495, 526], "ζ = 1/2": [47, 58, 68, 78, 89, 118, 118, 128, 133, 154, 158, 168, 188, 198, 216, 218, 239, 252, 261, 264, 275, 295, 297, 305, 334, 340, 349, 360, 372, 387, 408, 431, 438, 455, 514, 517]}, "(0, 0, ζ)": {"ζ = 0": [0, 0, 0, 66, 77, 100, 119, 125, 134, 149, 153, 172, 184, 202, 213, 220, 227, 247, 259, 271, 277, 281, 297, 297, 313, 345, 347, 362, 390, 404, 422, 434, 445, 475, 496, 540], "ζ = 1/4*": [27, 33, 43, 79, 85, 97, 114, 120, 137, 141, 150, 173, 190, 194, 201, 218, 220, 245, 260, 270, 283, 286, 291, 301, 314, 343, 356, 357, 392, 403, 422, 437, 445, 473, 497, 541], "ζ = 1/2": [31, 54, 72, 73, 84, 102, 110, 120, 136, 140, 148, 169, 182, 189, 205, 207, 222, 235, 263, 277, 280, 288, 292, 304, 313, 342, 356, 360, 395, 402, 422, 440, 444, 470, 497, 542]}}, "density_of_states": {"bin_width_cm-1": 40, "percent_of_modes": [2, 8, 9, 11, 10, 9, 9, 9, 8, 7, 7, 5, 4, 1]}, "mean_frequency_cm-1": 255, "mean_frequency_by_element_cm-1": {"Mg": 338, "Sn": 110, "F": 270}, "debye_temperature_of_the_mean_frequency_K": 489, "widest_gap_cm-1": 0, "zero_point_energy_meV_per_atom": 47.4, "vibrational_free_energy_meV_per_atom": {"50 K": 47, "100 K": 44, "200 K": 31, "298 K": 8, "600 K": -102, "1000 K": -304}, "vibrational_entropy_J_per_K_mol_atoms": {"50 K": 2.6, "100 K": 7.8, "200 K": 18.1, "298 K": 26.2, "600 K": 42.2, "1000 K": 54.7}, "isochoric_heat_capacity_J_per_K_mol_atoms": {"50 K": 4.6, "100 K": 11.0, "200 K": 18.5, "298 K": 21.5, "600 K": 24.0, "1000 K": 24.6}, "isochoric_specific_heat_at_298_K_J_per_g_K": 0.59, "mean_on_site_force_constant_N_per_m": {"Mg": 184, "Sn": 139, "F": 98}, "rms_displacement_along_one_axis_at_298_K_Å": null, "rms_displacement_along_one_axis_at_0_K_Å": null, "rms_displacement_by_axis_at_298_K_Å": null}, "structure": {"cell": {"a": 4.967, "b": 5.423, "c": 6.6, "alpha": 73.39, "beta": 71.06, "gamma": 89.87}, "sites": [["Mg", "1a", 0, 0, 0], ["Mg", "1e", 0.5, 0.5, 0], ["Sn", "2i", 0.231, 0.7337, 0.5722], ["F", "2i", 0.0183, 0.9669, 0.3066], ["F", "2i", 0.1864, 0.4475, 0.298], ["F", "2i", 0.2425, 0.3382, 0.8856], ["F", "2i", 0.3367, 0.8193, 0.8846]], "relaxed_in": "r²SCAN", "starting_structure": "a calculated one from the Alexandria database"}, "ground_state": {"method": "r²SCAN", "program": "dft", "energy_above_hull_meV_per_atom": 27, "magnetic_order": "none"}, "notes_on_the_results": {"notes": ["No mode is imaginary at the wavevectors that were calculated. Between them the interpolation dips to 12i cm⁻¹ in a few modes, which is probably its own error. Calculated directly at q = (1/8, 0, −1/8), where it gave 12i, the lowest mode is 23 cm⁻¹.", "The zone's boundary is listed only where a wave doubles the cell. The softest mode there has 96% of its kinetic energy on Sn. Sn moves furthest.", "The spectrum has no gap wider than 6 cm⁻¹.", "The displacements are unsettled and may be far off, and the sums at 50 to 200 K are less sure than the rest, since they rest on the longest waves, which the interpolation makes too soft.", "A mode at Γ or on the zone's boundary is too soft, beside the calculation's noise, to be sure of its frequency or that it's real.", "The remaining notes are on the crystal's structure and ground state.", "Learned potentials relaxed some other structures of this formula and put them higher, and DFT didn't calculate them, so one may still be lower."]}, "run_times": {"this_property": ["r²SCAN single point, 44 runs (12 atoms, 96 k-points): 10 to 19 s each on 4 vCPUs (AMD EPYC), summing to 11 min.", "r²SCAN single point, 153 runs: from 7 s (24 atoms, 48 k-points) to 46 s (96 atoms, 12 k-points) on 16 vCPUs (AMD EPYC), summing to 35 min.", "r²SCAN DFPT permittivity and Born charges with their ground state (12 atoms, 60 k-points, further k-points of its own for the field's response): 14 s on 16 vCPUs (AMD EPYC).", "phonopy, phonon spectrum and thermal properties from given force constants (12 atoms): 8 s on 4 vCPUs (Intel Xeon).", "phonopy, phonon density of states from given force constants (12 atoms): 4 s on 4 vCPUs (Intel Xeon).", "phonopy, phonon dispersion from given force constants (12 atoms): 2 s on 4 vCPUs (Intel Xeon).", "Together these used 10 vCPU-hours."]}}